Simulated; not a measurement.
{"formula": "Ca3Al2As4", "space_group": "C2/c", "property": "point defect", "of": {"defect": "As on Al's site"}, "method": {"name": "HSE06 supercell at one k-point, with the atoms held where r²SCAN left them after a search in PBEsol, and corrected for its size", "program": "VASP 6.6.1, with our DFT code for the band gap and the permittivities, and pydefect 0.10.1 for the correction", "known_error": "This sort of defect wasn't checked systematically, but donors' levels deeper than 0.1 eV were 0.3 eV from measured ones on average, and anion vacancies' 0.5 eV."}, "notes": ["Charges from +2 to −2 were calculated, in a supercell of 54 atoms whose images lie 10.1 Å apart. There, at one mean-value k-point, away from Γ, VASP relaxed 18 defect structures with PBEsol, and then, with r²SCAN, the best at each charge that the defect held. A relaxation stops, often at its first step in the second functional, once it is predicted to gain under 4 meV more in the first or 8 meV in the second, and that gain is counted. One that runs out of steps may have up to 50 meV left. The size correction (after Kumagai and Oba) uses a static permittivity of 14 to 24 by axis.", "Only the nearest neighbours are listed, so longer bonds may be left out.", "The remaining notes are on the crystal's structure and ground state.", "The gap in r²SCAN is typically 20 to 30% too narrow, by our tests."], "caution": "Some of these results are doubtful; see the notes after them.", "values": {"host_band_gap_eV": 1.73, "stable_charges": [2, 1, 0, -2], "further_charges_may_be_stable": true, "transition_levels": [{"charges": "+2/+1", "above_valence_band_eV": 0.16, "below_conduction_band_eV": 1.57}, {"charges": "+1/0", "above_valence_band_eV": 0.33, "below_conduction_band_eV": 1.4}, {"charges": "0/-2", "above_valence_band_eV": 1.13, "below_conduction_band_eV": 0.6}]}, "structure": {"cell": {"a": 12.982, "b": 10.108, "c": 6.636, "beta": 90.79}, "sites": [["Ca", "4e", 0, 0.0988, 0.25], ["Ca", "8f", 0.1214, 0.372, 0.9758], ["Al", "8f", 0.2038, 0.1241, 0.5891], ["As", "8f", 0.1115, 0.3294, 0.4763], ["As", "8f", 0.1544, 0.088, 0.9381]], "relaxed_in": "r²SCAN", "starting_structure": "a calculated one from the Materials Project"}, "ground_state": {"method": "r²SCAN", "program": "our DFT code", "energy_above_hull_meV_per_atom": 0, "magnetic_order": "none"}, "notes_on_the_results": {"notes": ["VASP then ran HSE06 on five of the defect's structures and on the perfect cell, with the atoms held. Those are the states that were stable in r²SCAN or might become so, and the hybrid hasn't tested any other charge. The valence-band top is the perfect cell's highest level, moved by r²SCAN's step from its k-point to the true top, and the gap of 1.7 eV is HSE06's by our DFT code.", "As the Fermi level rises through the gap, the defect's charge goes from +2 to +1, then 0, then −2. (+2/+1) lies 0.16 eV above the valence-band top and 1.57 eV below the conduction-band bottom. (+1/0) lies 0.33 eV above the valence-band top and 1.40 eV below the conduction-band bottom. (0/−2) lies 1.13 eV above the valence-band top and 0.60 eV below the conduction-band bottom. It takes more than one electron at once, but there the charge −1 lies 0.06 eV higher, so near that a negative U isn't shown.", "Counting from the valence-band top, the study from r²SCAN's energies, in the same gap, has (+2/+1) at 0.06 eV; (+1/0) at 0.27 eV; (0/−2) at 1.08 eV.", "At a charge of +2, it has 4 As at 2.42 to 2.48 Å, where Al had 4 As at 2.44 to 2.51 Å. At a charge of +1, with one unpaired electron and 63% of the atoms' spin on four As, it has 4 As at 2.45 to 2.59 Å, where Al had 4 As at 2.44 to 2.51 Å. At a charge of 0, it has 4 As at 2.47 to 2.72 Å, where Al had 4 As at 2.44 to 2.51 Å. At a charge of −2, it has 3 As at 2.46 to 2.87 Å and 2 Ca at 2.89 to 2.99 Å, where Al had 4 As at 2.44 to 2.51 Å (of which 1 As is now 3.39 Å away), and lies 0.6 Å off the site.", "That near the valence-band top, and at so high a charge, (+2/+1) may not lie in the gap at all, given the error of the correction for the cell's size.", "The charge +1 is stable by only 0.09 eV, which is within this method's error, so it may not be stable at all.", "Another form of this crystal is 4 meV per atom lower, so this one may be unstable to a distortion that this supercell can't hold."]}, "run_times": {"this_property": ["Our DFT code, r²SCAN single point (18 atoms, 24 k-points): 9 s on 4 vCPUs (AMD EPYC).", "Our DFT code, HSE06 single point with band energies (18 atoms, 36 k-points, bands at 1 k-point): 2.3 min on 32 vCPUs (AMD EPYC).", "Our DFT code, r²SCAN single point with band energies (18 atoms, 50 k-points, bands at 4 k-points): 15 s on 4 vCPUs (AMD EPYC).", "Our DFT code, r²SCAN DFPT Γ-point phonons, permittivity and Born charges with their ground state (18 atoms, 54 k-points, further k-points of its own for the field's response): 3.0 min on 16 vCPUs (AMD EPYC).", "pydefect, finite-size charge corrections, 21 runs: 2 to 4 s each on 4 vCPUs, summing to 49 s.", "Its runs, timed or not, include those on the perfect crystal, and the semilocal search for the defect's structures."]}}